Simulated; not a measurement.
{"material": "amorphous SiO₂/largely crystalline HfO₂ with an oxide layer of 50% Al and 50% Lu", "family": "dipole layers between amorphous silica and largely crystalline hafnia", "design": {"dopant": "Al", "codopant": "Lu", "share": 50}, "added_cations_1e14_per_cm2": {"Al": 3.63, "Lu": 3.63}, "method": "Learned potentials made this structure. NEP89 quenched the two films, and PET-MAD relaxed them, and then, with every mass set to 25 u, melted the middle of the stack at 5000 K, held it at 3200 K for 4.5 ps, cooled it to 1400 K in 9 ps and then to 100 K, and relaxed it. r²SCAN at 500 eV (PAW, Γ point, dipole correction) then relaxed it for up to 12 steps, towards 0.12 eV/Å. Atoms tagged 0 stayed where the potentials put them, and those tagged 2 moved as one body. The undoped stacks' and crystalline oxides' values were calculated beforehand in the DFT code, with the same PAW files. A threshold shift is the vacuum step of a blank, which is the same stack with a layer of HfO₂, less this stack's.", "check_against_measurements": "This method missed its check: for six elements, differences between mean shifts were 0.32 V off, where 0.25 was allowed and predicting no change gives 0.44. That supports a large change's direction, and not its size. The other quantities are unchecked. Measured with Al alone, in other stacks: +40 mV for each 10¹⁴/cm² (Suarez-Segovia et al., IEEE Electron Device Letters), and +0.12 V for 0.56 nm of its oxide (Zheng et al., IEEE Transactions on Electron Devices, 2022). No measured shift was compared for Lu.", "limits": "There is no silicon channel, gate metal or fixed charge, and the layer was put at the interface by hand. The potentials have no explicit long-range electrostatics. PET-MAD's energies favour large dipoles more than r²SCAN's do, so it probably exaggerates differences between layers. The slab's free faces can set its gap. The melt's height is fixed by an assumed volume for each oxide, which the added thickness mostly repeats.", "note": "This is one small glass. Its step scatters from glass to glass by 0.6 to 1.2 V, depending on the layer, so only the mean of many is a prediction. A state's shares are as the DFT code divides it among the atoms, and another division would give other shares.", "zero_of_the_shifts": "The blank only adds HfO₂ to HfO₂, which should shift nothing, yet its vacuum step lies 0.26 ± 0.05 V from that of the stack with no layer, for an unknown cause. So the zero of these shifts is unsure by about that much, and those from the blank were mostly more negative than the measured ones. This layer's mean shift is negative from the blank and positive from the stack with no layer, so the calculation doesn't show which way it moves a threshold.", "threshold_shift_of_all_cells_V": {"mean": -0.135, "standard_error": 0.084, "cells": 128, "mean_from_the_stack_with_no_layer": 0.13}, "r2SCAN": {"vacuum_step_hafnia_less_silica_eV": -1.109, "slab_gap_eV": 4.267, "highest_filled_state_shares": {"O": 0.94, "Si": 0.0, "Hf": 0.06, "Lu": 0.0, "Al": 0.0}, "lowest_empty_state_shares": {"O": 0.48, "Si": 0.02, "Hf": 0.39, "Lu": 0.09, "Al": 0.03}, "threshold_shift_V": -0.167, "largest_force_left_eV_per_angstrom": 0.098, "dopants": {"Al": {"effective_coordination_number": 4.16, "oxygen_bond_angstrom": 1.781, "share_of_its_oxygens_on_Si": 0.33, "share_of_its_oxygens_on_Hf": 0.47}, "Lu": {"effective_coordination_number": 5.57, "oxygen_bond_angstrom": 2.228, "share_of_its_oxygens_on_Si": 0.56, "share_of_its_oxygens_on_Hf": 0.39}}, "Si_O_Si_bridges": 42, "oxygens_on_one_Si": 12, "O_O_bonds": 0}, "structure_from_the_learned_potentials": {"cell_angstrom": [10.5, 10.5, 28.0], "elements": "O O O O O O Si O Si Si Si O O O O O Si Si Si O O O O O O Si Si Si O O O Si O O O O Si O O O O Si O O O O Si Si O O Si Si O O Si O O O O O Si Si Si Si O O O Si O O O Si O O Hf O O Hf Hf Hf O O O Hf O O O O Hf O O O Hf O O Hf O O O O Hf O Hf O O Hf O O O O O O Hf Hf Hf O Hf Hf O O O Hf Hf O Hf O O O Hf O Hf O O O O O O O O Hf Hf O O Hf O O O Lu Al O Al O O O Al Lu Al O Lu O Lu O O O", "tags": "01000110010010111010110110011101111010000110111101110000110000011010101022221112112112212212212122211122122221112211111112221112121121212122221111111111111111111111", "positions_angstrom": [[2.609, 7.785, 8.059], [9.644, 6.684, 11.66], [5.663, 5.964, 8.276], [4.306, 8.141, 6.11], [8.296, 1.01, 5.947], [4.886, 1.516, 15.016], [7.545, 9.573, 11.269], [8.242, 5.737, 7.271], [5.286, 4.387, 8.209], [9.305, 2.614, 10.948], [10.488, 8.053, 6.224], [6.395, 3.799, 7.2], [2.929, 2.85, 11.428], [2.153, 3.563, 5.49], [5.426, 3.816, 9.707], [1.126, 9.704, 9.392], [2.6, 4.441, 11.159], [8.825, 5.439, 5.784], [1.265, 8.132, 8.943], [3.838, 4.085, 7.547], [4.432, 1.155, 9.841], [3.756, 5.326, 11.781], [0.274, 1.742, 5.78], [6.53, 10.22, 10.193], [2.939, 10.114, 14.823], [6.728, 1.001, 6.277], [0.624, 3.317, 6.025], [2.45, 0.472, 13.493], [7.874, 6.746, 9.536], [9.852, 1.054, 10.577], [6.477, 1.127, 7.905], [5.591, 0.327, 9.035], [9.436, 2.666, 12.523], [7.193, 8.021, 11.762], [5.538, 2.418, 11.844], [6.797, 8.0, 7.294], [1.002, 3.379, 9.083], [1.538, 8.068, 5.706], [9.853, 0.628, 7.975], [2.889, 5.972, 6.035], [6.051, 10.086, 5.853], [0.786, 6.596, 11.753], [1.398, 1.796, 9.157], [4.785, 4.361, 5.13], [3.722, 0.636, 12.437], [2.169, 4.378, 9.58], [4.087, 1.754, 11.314], [0.3, 0.591, 9.292], [9.567, 6.902, 5.486], [10.186, 3.595, 10.006], [5.955, 7.746, 15.408], [8.471, 7.45, 10.86], [9.976, 4.324, 5.455], [4.895, 9.647, 8.175], [7.15, 6.618, 8.088], [6.222, 2.207, 5.293], [1.23, 5.014, 11.877], [1.254, 7.255, 10.309], [7.487, 4.775, 5.021], [0.604, 3.731, 7.579], [3.409, 4.463, 6.013], [5.507, 8.925, 6.856], [6.265, 3.812, 5.58], [6.394, 3.614, 10.995], [1.536, 7.213, 13.072], [0.049, 7.833, 7.876], [7.745, 2.861, 10.508], [2.859, 7.511, 6.475], [8.926, 9.019, 10.522], [9.984, 9.557, 5.875], [7.75, 0.089, 12.495], [9.77, 0.587, 6.368], [8.776, 3.58, 20.965], [1.783, 8.831, 20.971], [7.026, 10.244, 21.45], [3.526, 1.185, 22.979], [8.828, 1.804, 17.379], [0.078, 0.78, 17.672], [10.065, 5.995, 17.576], [5.278, 2.332, 22.553], [0.262, 7.488, 18.865], [3.357, 7.524, 18.578], [3.532, 8.876, 22.93], [8.726, 3.68, 15.154], [7.043, 1.946, 19.305], [1.779, 6.109, 21.162], [7.029, 6.435, 22.974], [8.333, 1.696, 14.685], [7.028, 4.994, 21.448], [1.779, 3.581, 20.967], [0.154, 2.208, 19.11], [5.281, 3.578, 20.966], [3.527, 10.244, 21.453], [8.83, 9.74, 17.258], [8.778, 8.828, 20.968], [7.082, 0.808, 17.732], [0.029, 6.435, 22.976], [5.276, 0.857, 21.164], [7.028, 1.186, 22.974], [6.98, 9.626, 19.162], [3.536, 5.974, 17.274], [3.606, 2.35, 18.806], [8.777, 2.332, 22.55], [3.529, 3.626, 22.924], [8.392, 6.936, 18.099], [1.78, 7.58, 22.554], [1.778, 0.858, 21.163], [0.027, 1.186, 22.977], [3.53, 6.433, 22.975], [8.874, 4.384, 17.079], [6.06, 2.426, 17.064], [3.56, 4.861, 19.266], [0.028, 10.245, 21.452], [3.528, 4.994, 21.448], [8.92, 8.569, 18.939], [2.807, 6.929, 15.638], [5.323, 3.442, 18.806], [1.931, 3.347, 18.829], [4.921, 4.544, 17.041], [7.06, 4.551, 19.323], [1.355, 9.699, 17.129], [5.279, 7.581, 22.55], [1.778, 2.331, 22.552], [0.027, 8.877, 22.928], [5.034, 8.83, 18.668], [5.288, 7.488, 16.931], [0.14, 3.98, 14.943], [8.778, 0.856, 21.162], [1.794, 8.808, 18.843], [5.276, 8.829, 20.965], [1.816, 3.253, 15.432], [10.373, 4.765, 19.267], [5.279, 6.106, 21.16], [0.021, 10.036, 19.339], [7.026, 8.877, 22.924], [5.258, 10.25, 17.223], [7.028, 3.628, 22.926], [10.321, 7.353, 16.082], [0.025, 3.628, 22.923], [0.028, 4.996, 21.449], [8.779, 7.581, 22.553], [8.779, 6.108, 21.162], [9.894, 9.592, 14.74], [8.738, 3.342, 18.892], [1.814, 1.869, 14.007], [8.319, 5.311, 14.236], [7.529, 7.86, 15.481], [1.308, 8.528, 14.867], [9.026, 8.569, 15.83], [3.513, 9.936, 19.327], [4.521, 10.385, 15.579], [3.577, 4.114, 14.902], [1.221, 10.12, 12.933], [5.395, 9.124, 14.761], [6.714, 5.246, 13.655], [3.42, 6.004, 13.768], [5.125, 3.27, 15.706], [6.386, 3.648, 14.496], [9.776, 0.629, 13.253], [1.515, 2.067, 16.988], [6.532, 1.531, 13.654], [1.804, 4.756, 17.225], [6.627, 4.844, 11.954], [5.546, 6.465, 14.357]]}, "structure_after_r2SCAN": {"cell_angstrom": [10.5, 10.5, 28.0], "elements": "O O O O O O Si O Si Si Si O O O O O Si Si Si O O O O O O Si Si Si O O O Si O O O O Si O O O O Si O O O O Si Si O O Si Si O O Si O O O O O Si Si Si Si O O O Si O O O Si O O Hf O O Hf Hf Hf O O O Hf O O O O Hf O O O Hf O O Hf O O O O Hf O Hf O O Hf O O O O O O Hf Hf Hf O Hf Hf O O O Hf Hf O Hf O O O Hf O Hf O O O O O O O O Hf Hf O O Hf O O O Lu Al O Al O O O Al Lu Al O Lu O Lu O O O", "tags": "01000110010010111010110110011101111010000110111101110000110000011010101022221112112112212212212122211122122221112211111112221112121121212122221111111111111111111111", "positions_angstrom": [[2.609, 7.785, 8.059], [9.668, 6.658, 11.611], [5.663, 5.964, 8.276], [4.306, 8.141, 6.11], [8.296, 1.01, 5.947], [4.995, 1.393, 14.752], [7.574, 9.542, 11.2], [8.242, 5.737, 7.271], [5.286, 4.387, 8.209], [9.276, 2.635, 10.892], [10.488, 8.053, 6.224], [6.395, 3.799, 7.2], [2.985, 2.887, 11.379], [2.153, 3.563, 5.49], [5.395, 3.761, 9.671], [1.129, 9.705, 9.382], [2.644, 4.458, 11.059], [8.825, 5.439, 5.784], [1.269, 8.137, 8.928], [3.838, 4.085, 7.547], [4.426, 1.168, 9.774], [3.802, 5.388, 11.603], [0.274, 1.742, 5.78], [6.525, 10.209, 10.184], [2.888, 10.153, 14.683], [6.728, 1.001, 6.277], [0.624, 3.317, 6.025], [2.393, 0.383, 13.299], [7.88, 6.707, 9.528], [9.885, 1.082, 10.596], [6.477, 1.127, 7.905], [5.592, 0.324, 9.019], [9.293, 2.757, 12.487], [7.225, 8.006, 11.73], [5.577, 2.364, 11.778], [6.797, 8.0, 7.294], [1.006, 3.374, 9.07], [1.538, 8.068, 5.706], [9.853, 0.628, 7.975], [2.889, 5.972, 6.035], [6.051, 10.086, 5.853], [0.806, 6.56, 11.687], [1.405, 1.794, 9.153], [4.785, 4.361, 5.13], [3.673, 0.604, 12.296], [2.18, 4.382, 9.509], [4.106, 1.754, 11.25], [0.311, 0.591, 9.285], [9.567, 6.902, 5.486], [10.191, 3.607, 9.995], [5.901, 7.631, 15.211], [8.492, 7.426, 10.823], [9.976, 4.324, 5.455], [4.895, 9.647, 8.175], [7.15, 6.618, 8.088], [6.222, 2.207, 5.293], [1.274, 4.982, 11.81], [1.268, 7.227, 10.262], [7.487, 4.775, 5.021], [0.604, 3.731, 7.579], [3.409, 4.463, 6.013], [5.507, 8.925, 6.856], [6.265, 3.812, 5.58], [6.399, 3.554, 10.91], [1.582, 7.164, 12.977], [0.049, 7.833, 7.876], [7.738, 2.806, 10.38], [2.859, 7.511, 6.475], [8.935, 8.987, 10.427], [9.984, 9.557, 5.875], [7.859, 0.061, 12.399], [9.77, 0.587, 6.368], [8.754, 3.36, 20.687], [1.761, 8.611, 20.694], [7.004, 10.024, 21.172], [3.504, 0.965, 22.701], [8.79, 1.569, 17.271], [0.05, 0.588, 17.419], [10.093, 5.799, 17.24], [5.256, 2.112, 22.275], [0.288, 7.264, 18.544], [3.368, 7.34, 18.388], [3.51, 8.656, 22.652], [8.945, 3.687, 14.683], [6.939, 1.755, 19.099], [1.757, 5.889, 20.884], [7.007, 6.215, 22.696], [8.536, 1.646, 14.598], [7.006, 4.774, 21.171], [1.757, 3.361, 20.69], [0.182, 1.976, 18.872], [5.259, 3.358, 20.688], [3.506, 10.024, 21.176], [8.835, 9.53, 17.022], [8.756, 8.608, 20.69], [7.046, 0.632, 17.542], [0.008, 6.215, 22.699], [5.255, 0.637, 20.887], [7.006, 0.966, 22.697], [6.972, 9.419, 18.911], [3.556, 5.8, 17.101], [3.566, 2.166, 18.46], [8.755, 2.112, 22.272], [3.508, 3.406, 22.646], [8.417, 6.7, 17.794], [1.758, 7.36, 22.276], [1.757, 0.638, 20.886], [0.006, 0.966, 22.699], [3.508, 6.213, 22.697], [8.995, 4.136, 16.708], [6.066, 2.262, 16.828], [3.543, 4.663, 19.006], [0.006, 10.025, 21.175], [3.507, 4.774, 21.17], [8.923, 8.333, 18.66], [2.79, 6.797, 15.504], [5.307, 3.236, 18.544], [1.889, 3.145, 18.548], [4.946, 4.399, 16.793], [7.057, 4.358, 19.027], [1.351, 9.505, 16.873], [5.257, 7.361, 22.272], [1.756, 2.111, 22.274], [0.006, 8.657, 22.65], [5.021, 8.666, 18.423], [5.302, 7.324, 16.741], [0.349, 4.165, 14.62], [8.756, 0.636, 20.884], [1.788, 8.612, 18.59], [5.255, 8.609, 20.688], [1.844, 3.156, 15.179], [10.357, 4.554, 18.966], [5.257, 5.886, 20.882], [0.011, 9.807, 19.071], [7.004, 8.657, 22.647], [5.249, 10.084, 16.964], [7.006, 3.408, 22.648], [10.286, 7.211, 15.787], [0.003, 3.408, 22.646], [0.006, 4.776, 21.172], [8.757, 7.361, 22.275], [8.757, 5.888, 20.885], [9.922, 9.523, 14.556], [8.727, 3.184, 18.598], [1.576, 1.739, 13.733], [8.359, 5.374, 13.991], [7.462, 7.87, 15.208], [1.342, 8.442, 14.765], [9.014, 8.441, 15.558], [3.491, 9.764, 19.053], [4.524, 10.296, 15.333], [3.626, 3.928, 14.63], [1.254, 9.943, 12.71], [5.191, 8.91, 14.531], [6.736, 5.2, 13.51], [3.41, 5.932, 13.618], [5.189, 3.15, 15.477], [6.508, 3.589, 14.324], [9.917, 0.585, 13.128], [1.4, 1.93, 16.663], [6.731, 1.518, 13.541], [1.836, 4.572, 16.96], [6.658, 4.815, 11.817], [5.527, 6.324, 14.211]]}, "run_times": ["melt and quench of 2 cells with the learned potential PET-MAD, 64 runs (164 atoms): 1,995 to 9,779 s each on 4 vCPUs (AMD EPYC, Intel Xeon).", "r²SCAN relaxation, 128 runs (164 atoms): 112 to 1,323 s each on 16 vCPUs (AMD EPYC, Intel Xeon).", "HSE06 single point, 4 runs (164 atoms): 465 to 847 s each on 16 vCPUs (AMD EPYC, Intel Xeon)."]}